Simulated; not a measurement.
{"formula": "Cs4CeY3S8", "space_group": "R-3m", "property": "orbital make-up of the electronic states", "method": {"name": "r²SCAN+rVV10, with Löwdin's projections of the states", "program": "our DFT code", "known_error": "In our tests on 61 crystals, our DFT code and VASP agreed within 0.05 eV on a centre and 1 point on a share nine times in ten, but another choice of orbitals often changes a share by 10 to 60% of itself, and typically moves a centre by 0.1 eV, or by 0.3 for an early metal's d and 0.7 for a metal's p."}, "notes": ["Our DFT code projects the states on free atoms' orbitals, made orthogonal by Löwdin's method, and our own script averages over energy, so counts and shares are approximate.", "A shell's centre is the mean energy of the middle 80% of its filled states, over all its element's atoms, and its marks are the means around their 10% and 90% points. Its count includes its share of the bonds, so a formally empty shell has one too.", "Energies are from the valence-band top, and states are counted down to −12 eV, or −17 for Cs 5p, Ce 5d, Y 4d and S 3p. A shell may have gaps between its marks, so its centre is a mean and needn't be a level. Weight in a distant band can pull a mark far out, and the centre too.", "The shares of the highest filled and the lowest empty state are means over any states that are degenerate with them. Those within 0.3 eV can differ, since a flatter band nearby can outweigh that state.", "The rest of the states lies in shells that aren't named, such as most elements' outer s, or in no orbital, as between the atoms. Most metals' empty p shells aren't projected on, so their neighbours' counts and shares take in part of that weight.", "The empty d shell of Cs isn't projected on, so the other atoms' shares take in part of that weight.", "The d shells of Ce and Y are wide enough to take in part of the neighbours' states, so their weight in the filled states can be too high.", "These states are calculated without spin–orbit coupling, which would split Ce 4f and Cs 5p.", "The remaining notes are on the crystal's structure and ground state.", "r²SCAN leaves the 4f electron of trivalent Ce at the Fermi level, which can make an insulator a metal. A partly filled 4f shell has several states in r²SCAN, and a calculation can end in one that is up to 0.1 eV per atom above the lowest.", "Beside the open 4f shell of trivalent Ce, Eu or Yb, the gap in r²SCAN+rVV10 usually opens at the 4f levels, and was 4 to 8 times too narrow in our tests on five oxides.", "r²SCAN+rVV10 can choose the wrong magnetic order, or give one to a crystal that really has none."], "caution": "The crystal's structure or ground state is in some doubt; see the notes after the results.", "values": {"filled_shells": {"Cs 5p": {"electrons_per_atom": 6.0, "centre_eV": -9.88, "lower_mark_eV": -10.5, "upper_mark_eV": -9.5}, "Ce 5d": {"electrons_per_atom": 1.7, "centre_eV": null, "lower_mark_eV": null, "upper_mark_eV": -2.9}, "Ce 4f": {"electrons_per_atom": 1.2, "centre_eV": -0.29, "lower_mark_eV": -2.6, "upper_mark_eV": 0.0}, "Y 4d": {"electrons_per_atom": 1.7, "centre_eV": null, "lower_mark_eV": null, "upper_mark_eV": -2.9}, "S 3p": {"electrons_per_atom": 4.9, "centre_eV": -3.26, "lower_mark_eV": -4.3, "upper_mark_eV": -2.4}}, "shares_within_0.3_eV_of_the_valence_band_top_percent": {"Ce 4f": 98, "Y 4d": 1, "the rest": 1}, "shares_within_0.3_eV_of_the_conduction_band_bottom_percent": {"Y 4d": 43, "Ce 5d": 16, "S 3p": 5, "Ce 4f": 2, "the rest": 34}, "shares_of_the_highest_filled_state_percent": {"Ce 4f": 100}, "shares_of_the_lowest_empty_state_percent": {"Y 4d": 34, "Ce 5d": 24, "S 3p": 4, "the rest": 38}, "other_spins_edge_below_the_valence_band_top_eV": 2.0, "other_spins_edge_above_the_conduction_band_bottom_eV": 0.04, "top_and_bottom_have_opposite_spins": false}, "structure": {"cell": {"a": 8.223, "c": 24.068}, "sites": [["Cs", "3a", 0, 0, 0], ["Cs", "9e", 0.5, 0, 0], ["Ce", "3b", 0, 0, 0.5], ["Y", "9d", 0.5, 0, 0.5], ["S", "6c", 0, 0, 0.2275], ["S", "18h", 0.1623, 0.8377, 0.1051]], "relaxed_in": "r²SCAN+rVV10", "starting_structure": "a calculated one from the Alexandria database"}, "ground_state": {"method": "r²SCAN+rVV10", "program": "our DFT code", "energy_above_hull_meV_per_atom": 7, "magnetic_order": "ferromagnetic", "kind_of_order_is_decided_in_this_method": false}, "notes_on_the_results": {"notes": ["Part of Ce 5d lies far down, among the s bands, which pull its lower mark down to −13.1 eV, and can pull its centre too, which comes out at −4.75 eV, so neither is given as a value.", "Part of Y 4d lies far down, among the s bands, which pull its lower mark down to −12.9 eV, and can pull its centre too, which comes out at −4.57 eV, so neither is given as a value.", "The highest energy at which Cs 5p holds most of the states is −9.42 eV, and the next band begins 4.50 eV above that.", "The remaining notes are on the crystal's structure and ground state.", "The magnetic order is undecided, since the lowest states are too close to rank with confidence. The spins lie 8.2 Å or more apart and hardly couple, so they would be paramagnetic at all but the lowest temperatures."]}, "run_times": {"this_property": ["Our DFT code, r²SCAN+rVV10 single point with density of states (16 atoms, 5×5×5 k-mesh, 8×8×8 k-mesh for the density of states, spin-polarised): 56 s on 16 vCPUs (AMD EPYC)."]}}